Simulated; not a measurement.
{"formula": "BaO", "space_group": "Fm-3m", "property": "relaxed structure and ground state", "method": {"name": "LDA", "program": "dft", "in_general": "The crystal is relaxed with density functional theory in a plane-wave PAW code, using LDA, the local density approximation, with spin. DFT starts from a learned potential's guess (PET-MAD or PET-OMat) where that lies near the starting structure, and from the starting structure too where the guess goes far. A few collinear magnetic orders are tried wherever a moment survives, and the relaxation keeps the starting symmetry unless such an order lowers it. All this is at 0 K, for perfectly ordered crystals, without zero-point energy, spin–orbit coupling, a Hubbard U or long-range dispersion forces.", "caveats": ["Its PAW files were made for PBE, and in tests two programs' LDA formation energies typically differed by 0.01 eV per atom, and by 0.02 in oxides."]}, "values": {"volume_Å3_per_atom": 20.06, "density_g_per_cm3": 6.35, "formation_energy_eV_per_atom": -2.833, "band_gap_eV": 1.68, "least_direct_gap_eV": 1.68, "magnetic_order": "none"}, "structure": {"cell": {"a": 5.434}, "sites": [["Ba", "4a", 0, 0, 0], ["O", "4b", 0.5, 0.5, 0.5]], "relaxed_in": "LDA", "starting_structure": "a measured one from the Crystallography Open Database", "before_relaxation": {"space_group": "Fm-3m", "cell": {"a": 5.523}, "sites": [["Ba", "4a", 0, 0, 0], ["O", "4b", 0.5, 0.5, 0.5]]}}, "measured": ["Measured at an unlisted temperature: a = 5.523 Å (Wyckoff, Crystal Structures, volume 1, 1963; COD 9008599). That cell is probably in the old kX units, and so may be 0.2% too short. The relaxed volume is 4.8% smaller."], "notes_on_the_results": {"notes": ["Relaxed BaO: space group Fm-3m, 2 atoms in the primitive cell, 20.06 Å³ per atom, 6.35 g/cm³", "Neighbours: Ba has 6 O at 2.72 Å [BaO₆ octahedron]. O has 6 Ba at 2.72 Å. The shortest Ba–Ba distance is 3.84 Å.", "Formation energy: −2.833 eV per atom, from bcc Ba (space group Im-3m) and O₂ molecules.", "Magnetism: no moments survive from a start with parallel spins.", "Band gap (LDA): 1.68 eV, direct, at X."]}, "run_times": {"this_calculation": ["The learned potential PET-MAD, first guess at the structure, which DFT may not use (2 atoms): 9 s on 4 vCPUs (AMD EPYC).", "LDA single point, 2 runs (2 atoms): 1 s (6×6×6 k-mesh, spin-polarised) and 1 s (1,024 k-points) on 4 vCPUs (Intel Xeon).", "LDA relaxation (2 atoms, 6×6×6 k-mesh, 5 steps): 2 s on 4 vCPUs (Intel Xeon).", "LDA single point with band energies, 3 runs (2 atoms, 6×6×6 k-mesh): from 1 s (bands at 68 k-points) to 1 s (bands at 6 k-points) on 4 vCPUs (Intel Xeon), summing to 3 s.", "Together these used 64 vCPU-seconds."]}}